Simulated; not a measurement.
{"formula": "Ta2GaC", "space_group": "P6_3/mmc", "property": "core-level shift in X-ray photoemission", "of": {"line": "Ga 2p", "reference": "gallium, in space group 64"}, "method": {"name": "r²SCAN without spin–orbit coupling, with a core electron lifted to the Fermi level on one atom in a supercell of 72 atoms, and the valence electrons relaxed (ΔSCF). Our own script subtracts the reference crystal's result", "program": "VASP 6.6.1", "known_error": "In our tests on 43 lines of metals it missed the measured shifts by 0.3 eV on average, and Pd's and Pt's in intermetallics were about 0.6 too high."}, "notes": ["A positive shift is a higher binding energy than the reference's. The initial-state part is from the level's depth in the ground state, and the screening part is positive where the hole is screened less well than in the reference. Satellites, vibrations and surfaces are left out.", "The level's depth is from the crystal's own cell, and the screening part from two runs of the supercell with the same settings, with the hole and without. There the hole's atom is a species of its own, and the others may have softer PAW files.", "The reference was calculated at its measured structure."], "values": {"binding_energy_from_the_fermi_level_eV": 1116.34, "binding_energy_shift_eV": -0.06, "initial_state_part_eV": -0.17, "screening_part_eV": 0.11, "counted_from": "the Fermi level", "reference_counted_from": "the Fermi level"}, "structure": {"cell": {"a": 3.105, "c": 13.572}, "sites": [["Ta", "4f", "1/3", "2/3", 0.5909], ["Ga", "2c", "1/3", "2/3", 0.25], ["C", "2a", 0, 0, 0]], "relaxed_in": "r²SCAN", "starting_structure": "a calculated one from the Materials Project"}, "ground_state": {"method": "r²SCAN", "program": "our DFT code", "energy_above_hull_meV_per_atom": 0, "magnetic_order": "none"}, "run_times": {"this_property": ["VASP, r²SCAN ground state with its core levels, 2 runs: 43 s (8 atoms, 1,024 k-points) and 2.0 min (4 atoms, 2,700 k-points) on 16 vCPUs (AMD EPYC).", "VASP, r²SCAN ΔSCF core-level binding energy from a ground state and a core-hole run, 2 runs: 2.7 min (32 atoms, 36 k-points) and 8.2 min (72 atoms, 48 k-points) on 16 vCPUs (AMD EPYC).", "Together these used 3.6 vCPU-hours.", "Its runs, timed or not, include those on its reference."]}}